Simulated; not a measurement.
{"what": "Modifying a surface, as before an etch: added HCl, on a rearranged form of hydroxylated α-Al₂O₃(1-102), with terminal OH and bridging OH", "coverage": "6 HCl molecules in the cell, which is 4.9 per nm², or 6/5 for each (1×1) cell of the unreconstructed face", "series": "The coverage changes, through 1, 2, 4, 6 and 8 in the cell.", "method": "Plane-wave PAW DFT in our DFT code, with a smooth cutoff centred on 570 eV, a Γ-centred 2×2 mesh, a dipole correction, and Gaussian smearing of 0.02 eV, extrapolated to zero. Slabs and gases were relaxed in r²SCAN+rVV10. RPBE, rev-vdW-DF2 and HSE06 are single points on the r²SCAN+rVV10 structures and lattice, and of those only rev-vdW-DF2 has dispersion. The cell keeps the untreated lattice, so a modified layer can be strained. Energies have no zero-point, thermal or spin–orbit terms, and none is a barrier. Each slab's energy had a search for lower electronic states, spin-polarised ones included (a lighter one in HSE06). Each gas is the lowest of a few shapes, in each functional's own lowest spin, which needn't be the measured ground state.", "starting_surface": "Al₆₀H₂₀O₁₀₀, over 121.7 Å². The slab was cut from the bulk crystal, with 3 layers of five planes, of which the lowest is held. Water was split on it, at places that were sought with the learned potential PET-MAD and ranked in r²SCAN+rVV10. Its back has the same ending, which is held too. All that, and any count in its name, describes the surface as it was first made. A further search with nothing added, on learned potentials and then in DFT, found a rearranged form, which is the start here. Its energy against the first, in eV a cell, is -0.35 in r²SCAN+rVV10, +0.01 in RPBE and -0.27 in rev-vdW-DF2. Back bonds broken: none. New ones: none. It has 4 fewer OH and 2 more H₂O. A real surface needn't have this form.", "search": "Basin hopping with short anneals, on the learned potentials PET-MAD-XS and PET-MAD-S (1.6), which have no spin, tried 9,825 structures, with the added atoms on the surface, in its bonds and beneath it. From the lowest, 200 more were tried on another learned potential. The lowest from a search that began on the surface as it was first made was a start and a candidate too. The lowest structures with other added elements were also tried here, first on a learned potential. The surface's own atoms could move, but none was added or lost. A structure didn't count if a molecule had come off (but for a hydride that hydrogen bonds hold), if two like added atoms had bonded, if one lay among the held atoms, or if it stood over 6 Å above the starting top. DFT calculated 21 of them and relaxed 11, with PET-MAD-S choosing the optimiser's steps. The lowest in this cell needn't be the real surface's form, nor one that it can reach.", "known_errors": "This surface's values haven't been checked against measurements. On elemental metals, r²SCAN+rVV10 overbound 14 measured adatoms by a mean 12% of their bonds (0.41 eV), and RPBE erred by 5%. Against nine measured enthalpies of reactions among main-group gases, the bare electronic energies were off by a mean 2% (0.16 eV) in r²SCAN+rVV10, 8% in RPBE, 5% in rev-vdW-DF2 and 2% in HSE06. Against four of tungsten's fluorides, which also lack spin–orbit coupling, r²SCAN+rVV10 overbound by a mean 7% (0.9 eV). Removal energies haven't been checked against measurements, and aren't etch rates. They can jump by several eV between coverages, with how well the hole heals. Of about 1,600 whose remaining atoms another calculation also reached, a fifth were over 10% lower with the rest in its lowest known form. RPBE's removal energies can be far below the others'. In one test each on Si, TiN and HfO₂, relaxing the slabs in RPBE at its own volume raised them by 1, 5 and 19% (up to 0.65 eV), which closed under a fifth of that difference. A second search, twice as hard and from another seed, ended over 0.05 eV a cell above or below the first in 3 of 78 plain overlayers, and in 33 of 76 rebuilt layers. Those 33 differed by a median 3% of the mean reaction energy (0.04 eV), and four by over 10%. On the same structures and one k-point, VASP differed from our DFT code by a mean 0.7% in both 173 reaction energies (0.01 eV) and 100 removal energies (0.03 eV). Lower structures can still have been missed. A rebuilt layer's shift of levels depends on the structure that its search ended in, which all the methods share. In 76 such layers a second search moved it by a mean 22% (0.24 eV) in r²SCAN+rVV10, and by up to 2 eV, with a change of sign. It moved 78 plain overlayers' shifts by a mean 4%, and seven of those by 0.05 to 0.5 eV.", "lowest_structure_in_r²SCAN+rVV10": "Back bonds broken in the cell: 5. Added atoms that lie beneath a neighbour, other than H on N, O or a halogen: 0. Atoms other than H, N, O, S and halogens that lie over 1.2 Å from the starting places that they best match: 1 Al (up to 4.6 Å; 1 lifted by over 1.5 Å, and at most 3.0). Still whole: 0 of the 6 HCl. New bonds to the starting surface's terminal groups aren't counted, though those can take part. The starting surface had 1 H₂O more.", "reaction_energies_eV (negative is downhill)": [{"reaction": "HCl(g) → HCl(surface, split or whole)", "mean_from_the_starting_surface": {"r²SCAN+rVV10": -1.81, "RPBE": -1.08, "rev-vdW-DF2": -1.6, "HSE06": -1.51}, "methods_on_its_sign": "they agree", "mean_from_4_to_6_in_the_cell": {"r²SCAN+rVV10": -1.29, "RPBE": -0.77, "rev-vdW-DF2": -1.12, "HSE06": -1.07}}], "taking_off_an_atom": {"about": "The energy to take one atom of the surface into the gas, alone or with ligands from within 5 Å. PET-MAD-S ranked up to 12 unlike atoms that have enough within that reach, mostly with only their own and the nearest others, and DFT relaxed what the easiest of those left behind. That had no further search, so each value is an upper bound on its reaction's energy in this cell. A lone atom was taken from a modified site. Bonds and moves are net changes, since a like atom can drop into the hole. Only these products were tried.", "from_this_surface": [{"leaves_as": "AlCl₃(g)", "its_unpaired_electrons_in_r²SCAN+rVV10": 0, "energy_eV": {"r²SCAN+rVV10": 4.09, "RPBE": 2.26, "rev-vdW-DF2": 3.67, "HSE06": 3.24}, "methods_on_the_sign": "they agree", "bonds_cut": {"Al–O": 2, "Al–Cl": 1}, "its_ligands": "It had 2 of its 3 ligands, and took 1 from other atoms.", "atoms_tried": 6, "largest_move_of_the_rest_Å": 1.08}, {"leaves_as": "H₂O(g)", "its_unpaired_electrons_in_r²SCAN+rVV10": 0, "energy_eV": {"r²SCAN+rVV10": 2.13, "RPBE": 1.61, "rev-vdW-DF2": 1.97, "HSE06": 1.91}, "methods_on_the_sign": "they agree", "bonds_cut": {"Al–O": 2, "O–H": 1}, "net_bonds_gained_by_the_rest": {"Al–Cl": 1, "Al–O": 1}, "its_ligands": "It had 1 of its 2 ligands, and took 1 from other atoms.", "atoms_tried": 12, "largest_move_of_the_rest_Å": 2.57, "with_the_rest_in_its_lowest_known_form": {"about": "Another calculation reached a lower structure of the remaining atoms, by taking H₂O off the surface with added HCl (6 in the cell), in another structure of that surface. Getting there from this one may take several hops, which weren't calculated.", "energy_eV": {"r²SCAN+rVV10": 1.7, "RPBE": 1.49, "rev-vdW-DF2": 1.62, "HSE06": 1.55}}}]}, "the_modified_layer": {"about": "All in r²SCAN+rVV10, as means over each group. For the surface's own atoms, two numbers are the values before and after the modification. Bonds are judged by distance. A back bond joins two of the starting surface's atoms, other than H and terminal groups, and counts as broken once it's 25% longer or another atom has gone into it. ICOHP (more negative for a stronger covalent bond, and not a bond energy) and the bond order ICOBI come from our DFT code's own, still provisional projection, and compare only between bonds of the same elements. Bader's charges are left out where their basins are in doubt. Löwdin's depend on the projection, and show only trends.", "added_atoms": [{"atoms": "6 Cl, bonded to 1 Al", "height_over_those_Å": 1.75, "Bader_charge_e": -0.81, "Löwdin_charge_e": -0.34, "Cl–Al": {"length_Å": 2.208, "range_Å": [2.1, 2.3], "ICOHP_eV": -6.36, "ICOBI": 0.71}}, {"atoms": "6 H, bonded to 1 O", "height_over_those_Å": 0.73, "Bader_charge_e": 0.63, "Löwdin_charge_e": 0.4, "H–O": {"length_Å": 0.979, "ICOHP_eV": -8.92, "ICOBI": 0.74}}], "lowest_and_highest_added_atom_over_the_starting_top_Å": [-2.67, 1.93], "mean_distance_to_the_nearest_like_added_atom_Å": {"H": 2.83, "Cl": 3.66}, "the_surface's_atoms": [{"atoms": "4 Al, bonded to 1 Cl of the added atoms", "rise_Å": 0.21, "Bader_charge_e": [2.58, 2.58], "change_of_Löwdin_charge_e": -0.16, "back_bonds_an_atom": {"before": 5.0, "kept": 5.0}, "kept_back_bonds": {"to": "O", "length_Å": [1.861, 1.924], "ICOHP_eV": [-5.12, -4.42], "ICOBI": [0.462, 0.383]}}, {"atoms": "1 lifted Al, bonded to 2 Cl of the added atoms", "rise_Å": 3.0, "Bader_charge_e": [2.58, 2.53], "change_of_Löwdin_charge_e": -0.24, "back_bonds_an_atom": {"before": 5.0, "kept": 0.0, "broken": 5.0}}, {"atoms": "6 O, bonded to 1 H of the added atoms", "rise_Å": 0.03, "Bader_charge_e": [-1.71, -1.53], "change_of_Löwdin_charge_e": 0.14, "back_bonds_an_atom": {"before": 3.2, "kept": 2.8, "broken": 0.3}, "kept_back_bonds": {"to": "Al", "length_Å": [1.863, 1.946], "ICOHP_eV": [-5.32, -4.23], "ICOBI": [0.474, 0.351]}}], "broken_back_bonds_in_the_cell": 5}, "levels_eV": {"about": "The edges are the highest filled and lowest empty levels on the mesh, from the vacuum over the top face. The whole slab's are often states of its untreated back, so the upper half's take only levels with a third or more of their weight above about the starting slab's middle, and can jump by 1 eV or more as a level crosses that share. They are a thin slab's, which may be surface states, and aren't the bulk's ionisation energy or electron affinity.", "edges": {"r²SCAN+rVV10": {"before": {"whole_slab": [-6.41, -1.4], "upper_half": [-6.41, -1.4]}, "after": {"whole_slab": [-7.76, -2.85], "upper_half": [-7.76, -1.8]}}, "HSE06": {"before": {"whole_slab": [-7.22, -1.23], "upper_half": [-7.22, -1.23]}, "after": {"whole_slab": [-8.41, -2.75], "upper_half": [-8.41, -1.67]}}}, "rise_of_the_vacuum_level_over_the_held_atoms'_potential": {"r²SCAN+rVV10": 1.55, "RPBE": 1.55, "rev-vdW-DF2": 1.45, "HSE06": 1.6}}, "other_structures": {"others_that_r²SCAN+rVV10_relaxed_to_within_0.01_to_0.2_eV_a_cell": 2, "some_with_other_sites_or_bonds (which needn't be the next lowest)": [{"r²SCAN+rVV10_energy_above_this_one_eV_a_cell": 0.53, "added_atoms": "6 H bonded to 1 O; 5 Cl bonded to 1 Al; 1 Cl held by hydrogen bonds alone. Broken bonds of the surface's own: 0."}]}, "structure": {"about": "Relaxed in r²SCAN+rVV10, in Cartesian Å, and without its 105 deepest atoms.", "cell": [[10.798, 0.0, 0.0], [0.674, 11.272, 0.0], [0.0, 0.0, 33.0]], "added": ["Cl 8.01 5.03 17.21", "Cl 5.85 7.79 16.20", "Cl 1.76 4.75 15.05", "Cl 8.76 9.79 15.05", "Cl 2.29 8.01 14.95", "Cl 3.92 0.46 14.94", "H 10.97 6.02 14.01", "H 4.15 7.04 13.98", "H 10.61 9.08 13.92", "H 5.72 0.05 13.91", "H 2.57 10.38 13.89", "H 5.01 9.84 12.62"], "others": ["Al 7.14 6.19 15.70", "H 10.67 11.15 15.19", "H 5.62 2.08 15.17", "H 0.31 3.40 14.92", "H 8.64 7.80 14.91", "H 6.23 4.12 14.76", "H 10.44 1.89 14.73", "O 8.39 6.89 14.61", "O 10.32 2.91 14.57", "O 6.37 5.11 14.53", "O 6.00 2.67 14.51", "O 10.27 0.46 14.48", "H 6.33 8.44 13.94", "H 8.18 4.48 13.90", "H 8.57 1.40 13.87", "H 4.40 3.57 13.86", "O 10.73 6.58 13.24", "O 6.36 0.20 13.18", "O 8.80 4.66 13.17", "O 4.14 4.20 13.16", "O 4.63 6.84 13.16", "O 8.32 2.01 13.15", "O 11.18 9.22 13.14", "O 2.40 10.96 13.13", "O 6.55 8.89 13.11", "O 2.16 2.42 13.07", "Al 2.28 4.26 12.92", "Al 1.53 7.71 12.89", "Al 3.18 1.00 12.88", "Al 6.46 2.11 12.87", "Al 8.07 9.93 12.85", "Al 5.65 5.42 12.85", "Al 8.88 6.62 12.84", "Al 11.35 11.14 12.84", "Al 9.88 3.17 12.80", "O 2.20 6.04 12.22", "O 8.85 8.33 12.19", "O 0.51 4.09 12.16", "O 7.14 6.32 12.16", "O 9.55 10.84 12.15", "O 6.43 3.80 12.13", "O 4.72 1.80 12.12", "O 4.68 10.61 12.10", "O 10.58 1.55 12.09", "O 2.85 8.53 12.03", "Al 3.77 7.03 11.48", "Al 6.86 8.04 11.42", "Al 1.34 2.35 11.40", "Al 0.43 5.77 11.39", "Al 2.85 10.17 11.37", "Al 10.31 9.13 11.37", "Al 7.88 4.63 11.35", "Al 4.55 3.51 11.34", "Al 8.76 1.23 11.34", "Al 5.49 0.15 11.33", "O 9.37 5.85 11.09", "O 4.79 5.40 11.07", "O 0.56 7.64 11.06", "O 0.98 10.37 11.05", "O 7.22 9.95 11.05", "O 8.97 3.16 11.05", "O 6.94 1.36 11.04", "O 2.38 0.85 11.04", "O 2.76 3.62 11.00", "O 5.19 8.05 10.90", "O 7.69 7.75 9.72", "O 0.67 2.79 9.70", "O 9.70 9.56 9.69", "O 1.08 5.48 9.69", "O 7.28 5.06 9.69", "O 5.27 3.23 9.68", "O 9.45 0.97 9.68", "O 3.09 7.28 9.68", "O 4.85 0.55 9.68", "O 3.52 9.98 9.66"]}, "run_times": ["r²SCAN+rVV10 relaxation of the starting surface in our DFT code, with other functionals' single points, 2 runs (180 atoms): 586 to 1,087 s each on 16 vCPUs (AMD EPYC, AMD EPYC 9755).", "r²SCAN+rVV10 relaxations of a gas in our DFT code, with other functionals' single points, 3 runs (2 to 4 atoms): 64 to 800 s each on 8 vCPUs (AMD EPYC).", "r²SCAN+rVV10 relaxations with the treatment undone, in our DFT code (180 atoms): 283 s on 16 vCPUs (AMD EPYC 9755).", "HSE06 single points in our DFT code, from r²SCAN+rVV10's states, 2 runs (180 to 192 atoms): 42 to 112 s each on one H100.", "basin hopping on the learned potentials PET-MAD-XS and PET-MAD-S (1.6), 2 runs (192 atoms): 5,881 to 6,770 s each on 16 vCPUs (Intel Xeon).", "random changes to structures, with no calculation: 12 s on 4 vCPUs (Intel Xeon).", "relaxations with a learned potential, and not DFT, 2 runs (192 atoms): 2 to 30 s each on one shared H100.", "r²SCAN+rVV10 relaxations of a coverage's candidates in our DFT code, with other functionals' single points (192 atoms): 4,649 s on 16 vCPUs (AMD EPYC 9755).", "r²SCAN+rVV10 relaxations of the surfaces that products leave behind, in our DFT code, with other functionals' single points (189 atoms): 2,489 s on 16 vCPUs (Intel Xeon 6975P-C)."]}